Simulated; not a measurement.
{"formula": "WOCl4", "space_group": "I4", "property": "the electronic and static permittivities, Born charges and optical vibrations at Γ", "method": {"name": "the dielectric response, starting from the crystal as relaxed in r²SCANh", "program": "our DFT code", "run_in": "r²SCANh", "by_quantity": ["birefringence: r²SCANh, of the electrons alone, at long wavelengths; in size", "refractive index: r²SCANh, of the electrons alone, at long wavelengths"], "in_general": "Perturbation theory gives the electronic permittivity and, except in most magnets, the Born charges. Where it can't take the ground state's functional, another stands in. Harmonic vibrations give the ions' part. Against measurements, r²SCAN's electronic permittivity was typically 5% off (HSE06's 2%), at worst 31% high or 66% low, and the top frequency 3%. Across 120 crystals, r²SCAN's static permittivity was typically 4% off below 20, and 21% above. Our DFT code gives the electrons' response and force constants. A repeat uses VASP. Our own scripts take slopes where runs give only forces or Berry phases, impose symmetry and sum rules, find the modes, and apply Gonze and Lee's formulas.", "caveats": ["Our DFT code calculated the response to a field and the vibrations at Γ by perturbation theory in r²SCANh, for the relaxed crystal. The force constants come from a coarser k-mesh than usual, and are corrected by the change that r²SCAN shows between the two. The field's k-mesh was a little too coarse. So the response is corrected by two thirds of the change that r²SCAN shows from that mesh to a converged one, since HSE06's electronic permittivity changed by about that share in our tests.", "Those differ slightly, which adds to the error of any difference between the runs, and can by itself fail a check."]}, "values": {"electronic_permittivity": 3.42, "static_permittivity": 4.8, "refractive_index": 1.849, "birefringence": 0.078, "lowest_optical_vibration_at_Γ_in_cm⁻¹": 60, "highest_vibration_at_Γ_without_the_longitudinal_shift_in_cm⁻¹": 866, "highest_vibration_at_Γ_with_the_longitudinal_shift_in_cm⁻¹": 951}, "structure": {"cell": {"a": 8.781, "c": 3.942}, "sites": [["W", "2a", 0, 0, 0], ["O", "2a", 0, 0, 0.4347], ["Cl", "8c", 0.0649, 0.7504, 0.9194]], "relaxed_in": "r²SCANh", "starting_structure": "a measured one from the Crystallography Open Database"}, "notes_on_the_results": {"notes": ["Our DFT code calculated the response to a field and the vibrations at Γ by perturbation theory in r²SCANh, for the relaxed crystal. The force constants come from a coarser k-mesh than usual, and are corrected by the change that r²SCAN shows between the two. The field's k-mesh was a little too coarse. So the response is corrected by two thirds of the change that r²SCAN shows from that mesh to a converged one, since HSE06's electronic permittivity changed by about that share in our tests. Uncorrected, its mean is 3.38.", "Electronic permittivity ε∞, with the ions held: 3.51 in the plane of a and b and 3.23 along c, with a mean of 3.42. Well below the gap and above the vibrations, the mean gives a refractive index of 1.849, and the birefringence is 0.078, with the lower index for a field along c.", "Born charges in e, as means over directions: W +5.56, O −1.94 (principal values −4.71, −0.55 and −0.55), Cl −0.90 (principal values −2.02, −0.43 and −0.26). For a shift and a field along c they are +5.85, −4.71 and −0.29.", "Static permittivity, with the ions free and the cell held: 5.03 in the plane of a and b and 4.26 along c, with a mean of 4.77. Of the 1.35 that the ions add to the mean, 0.36 comes from the vibration at 365 cm⁻¹ (kinetic energy 75% Cl, 15% O and 10% W), 0.31 from that at 340 cm⁻¹ (75% O and 19% W) and 0.29 from that at 141 cm⁻¹ (85% Cl and 13% W). The polar vibrations' mean frequency, weighted by what each adds and taken over inverse squares, is 232 cm⁻¹. That leaves out those under 141 cm⁻¹, which together add only 0.05.", "Optical vibrations at Γ, without the longitudinal shift, in cm⁻¹: 60*, 106, 125* (×2), 141* (×2), 173*, 217, 328, 340* (×2), 365* (×2), 402*, 866*. Those marked * are infrared-active. The lowest one's kinetic energy is 100% Cl, and the highest one's 94% O. With the field that a long polar wave brings, the highest frequency in any direction is 951 cm⁻¹."]}, "run_times": {"this_calculation": ["Our DFT code, r²SCANh DFPT Γ-point phonons with their ground state (6 atoms, 81 k-points): 7.2 min on 16 vCPUs (AMD EPYC).", "Our DFT code, r²SCAN DFPT Γ-point phonons with their ground state, 2 runs (6 atoms): 8 s (81 k-points) and 10 s (160 k-points) on 16 vCPUs (AMD EPYC).", "Our DFT code, r²SCANh single point (6 atoms, 24 k-points): 7 s on 16 vCPUs (AMD EPYC).", "Our DFT code, r²SCANh DFPT permittivity and Born charges with their ground state (6 atoms, 24 k-points): 68 s on 16 vCPUs (AMD EPYC).", "Our DFT code, r²SCAN DFPT permittivity and Born charges with their ground state (6 atoms, 24 k-points): 32 s on 4 vCPUs (Intel Xeon).", "Our DFT code, r²SCAN DFPT permittivity and Born charges with their ground state (6 atoms, 160 k-points, further k-points of its own for the field's response): 6 s on 16 vCPUs (AMD EPYC).", "Together these used 2.4 vCPU-hours."]}}